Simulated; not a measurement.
{"formula": "Cu3PS4", "space_group": "Pmn2_1", "property": "Pockels effect", "method": {"name": "r²SCAN perturbation theory for χ⁽²⁾, the Raman tensors, the Born charges and the vibrations at Γ, in a clamped cell at 0 K and at low optical frequency", "program": "The DFT code, with our own scripts for combining those by Veithen, Gonze and Ghosez's formula", "known_error": "In our tests on three crystals whose gaps in r²SCAN are under 1.5 eV, CdSe's r was 0.9 times the measured one, GaAs's 1.4 times, and CuCl's had the wrong sign."}, "notes": ["r is in Voigt's notation, with x, y and z along a, b and c. Symmetry gives the entries that aren't listed, and all change sign in the inverted crystal.", "Each largest value is over all polarisations of the light and directions of the field. The field's sense, which isn't given, is the one that makes r positive, and its parts' signs follow that.", "A field E changes the refractive index n by −n³rE/2.", "Where copper's 3d shell is filled, it lies too high in r²SCAN, which tends to make the gap far too narrow, so the electrons' response may be several times too large.", "The remaining notes are on the crystal's structure and ground state.", "r²SCAN puts Cu's and Ag's filled d levels too high, so such a compound's gap is typically 0.6 to 1.1 eV too narrow, and can close."], "values": {"largest_r_pm_per_V": 2.02, "largest_n3r_pm_per_V": 54.3, "largest_n3r_over_the_permittivity_along_the_field_pm_per_V": 5.33, "of_the_largest_r": {"light_polarised": "along c", "field": "along c", "electrons_part_pm_per_V": 1.35, "ions_part_pm_per_V": 0.67, "clamped_permittivity_along_the_field": 10.2, "vibrations_that_give_most": [{"frequency_cm-1": 314, "part_pm_per_V": 0.41, "kinetic_energy": "85% on S"}, {"frequency_cm-1": 304, "part_pm_per_V": 0.35, "kinetic_energy": "86% on S"}]}, "r_pm_per_V": {"r33": 2.02, "r23": -1.44, "r42": -0.91, "r51": -0.5, "r13": -0.48}, "electrons_parts_pm_per_V": {"r33": 1.35, "r23": -0.73, "r42": -0.69, "r51": -0.08, "r13": -0.09}, "ions_parts_pm_per_V": {"r33": 0.67, "r23": -0.71, "r42": -0.22, "r51": -0.41, "r13": -0.4}, "refractive_indices_for_light_polarised": {"along a": 2.912, "along b": 2.919, "along c": 2.995}}, "structure": {"cell": {"a": 7.219, "b": 6.291, "c": 6.039}, "sites": [["Cu", "2a", 0, 0.1514, 0], ["Cu", "4b", 0.247, 0.3248, 0.4923], ["P", "2a", 0, 0.8256, 0.5026], ["S", "2a", 0, 0.1355, 0.6231], ["S", "2a", 0, 0.8213, 0.1581], ["S", "4b", 0.2372, 0.668, 0.6182]], "relaxed_in": "r²SCAN", "starting_structure": "a measured one from the Crystallography Open Database"}, "ground_state": {"method": "r²SCAN", "program": "dft", "energy_above_hull_meV_per_atom": 0, "magnetic_order": "none"}, "notes_on_the_results": {"notes": ["The electrons' response keeps r²SCAN's own gap, which is about 1.4 eV on its k-mesh, though a mesh can miss the band edges. The cell is clamped, as above its acoustic resonances, so the part that a piezoelectric strain adds is left out.", "The product n³r is largest for about the same light and field as r.", "The ratio of n³r to the clamped permittivity along the field is largest for about the same light and field as r."]}, "run_times": {"this_property": ["r²SCAN DFPT Raman tensors and χ⁽²⁾ with their ground state (16 atoms, 4×4×4 k-mesh, 800-point k-mesh for the field's response in a reduced basis): 33 min on 16 vCPUs (AMD EPYC).", "r²SCAN DFPT Γ-point phonons, permittivity and Born charges with their ground state (16 atoms, 96 k-points, 800-point k-mesh for the field's response in a reduced basis): 28 min on 16 vCPUs (Intel Xeon).", "Together these used 16 vCPU-hours."]}}